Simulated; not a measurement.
{"material": "amorphous SiO₂/largely crystalline HfO₂ with an oxide layer of Sc, at 3.6×10¹⁴ cations/cm²", "family": "thinner and thicker dipole layers between amorphous silica and largely crystalline hafnia", "design": {"dopant": "Sc", "codopant": null, "share": 50, "cations": 4}, "added_cations_1e14_per_cm2": {"Sc": 3.63}, "method": "Learned potentials made this structure. NEP89 quenched the two films, and PET-MAD relaxed them, and then, with every mass set to 25 u, melted the middle of the stack at 5000 K, held it at 3200 K for 4.5 ps, cooled it to 1400 K in 9 ps and then to 100 K, and relaxed it. r²SCAN at 500 eV (PAW, Γ point, dipole correction) then relaxed it for up to 12 steps, towards 0.12 eV/Å. Atoms tagged 0 stayed where the potentials put them, and those tagged 2 moved as one body. The undoped stacks' and crystalline oxides' values were calculated beforehand in the DFT code, with the same PAW files. A threshold shift is the vacuum step of a blank, which is the same stack with a layer of HfO₂, less this stack's. The blank's layer has as many cations as this one. What HSE06 adds to the blank is taken from a blank with eight. No cell was tested for whether bonds still join the silica to the hafnia.", "check_against_measurements": "At this dose the method failed its check. With La, Al and Y, mean shifts from the blank were 0.165 V off, where predicting no shift gives 0.166, though the three came out in the measured order. From the stack with no layer, which wasn't the check's zero, they were 0.05 V off. The measured values were interpolated or scaled from other doses, and the other elements and quantities are unchecked at this one. Measured with Sc alone, in other stacks: −0.05 V for a whole film of its oxide, with fixed charge taken out (Adachi et al., ECS Transactions 11(4), 157, 2007).", "limits": "There is no silicon channel, gate metal or fixed charge, and the layer was put at the interface by hand. The potentials have no explicit long-range electrostatics. PET-MAD's energies favour large dipoles more than r²SCAN's do, so it probably exaggerates differences between layers. The slab's free faces can set its gap. The melt's height is fixed by an assumed volume for each oxide, which the added thickness mostly repeats.", "note": "This is one small glass. Its step scatters from glass to glass by 0.6 to 1.2 V, depending on the layer, so only the mean of many is a prediction. A state's shares are as the DFT code divides it among the atoms, and another division would give other shares.", "zero_of_the_shifts": "The blank only adds HfO₂ to HfO₂, which should shift nothing, yet its vacuum step lies 0.21 ± 0.05 V from that of the stack with no layer, for an unknown cause. So the zero of these shifts is unsure by about that much, and those from the blank were mostly more negative than the measured ones. This layer's mean shift is negative from the blank and positive from the stack with no layer, so the calculation doesn't show which way it moves a threshold.", "threshold_shift_of_all_cells_V": {"mean": -0.007, "standard_error": 0.067, "cells": 128, "mean_from_the_stack_with_no_layer": 0.206}, "r2SCAN": {"vacuum_step_hafnia_less_silica_eV": -0.99, "slab_gap_eV": 4.352, "highest_filled_state_shares": {"O": 0.94, "Si": 0.01, "Hf": 0.04, "Sc": 0.01}, "lowest_empty_state_shares": {"O": 0.39, "Si": 0.0, "Hf": 0.61, "Sc": 0.0}, "threshold_shift_V": -0.875, "largest_force_left_eV_per_angstrom": 0.101, "dopants": {"Sc": {"effective_coordination_number": 4.57, "oxygen_bond_angstrom": 2.043, "share_of_its_oxygens_on_Si": 0.33, "share_of_its_oxygens_on_Hf": 0.78}}, "Si_O_Si_bridges": 46, "oxygens_on_one_Si": 4, "O_O_bonds": 0}, "structure_from_the_learned_potentials": {"cell_angstrom": [10.5, 10.5, 28.0], "elements": "O Si O O Si Si O O O O O Si O Si O Si O O Si O O O O Si Si O Si O Si O Si O O O Si Si O O Si O O O Si O Si O Si Si Si O O O Si Si O O O Si O O O O O O O Si O O O O O O O O O Hf Hf O O O O O O O O Hf O O O O O O O Hf O O O O O O Hf Hf O O O O Hf O Hf Hf O O O Hf Hf O O O O Hf O O O Hf O Hf O O O Hf Hf Hf O Hf O Hf O Hf Hf Hf Hf O O Hf Sc O O Sc O O Sc Sc O O", "tags": "1000001100100110001011011011110010101011100100010011000011100010000010102122111222221221122212122111122111111221111212211121222222222211112211111111111111", "positions_angstrom": [[8.501, 9.124, 9.739], [5.124, 1.172, 6.4], [5.323, 3.706, 8.738], [8.865, 1.651, 6.103], [7.66, 2.62, 6.622], [10.136, 1.412, 7.074], [8.236, 1.903, 12.336], [0.407, 1.206, 10.432], [8.237, 4.099, 6.37], [4.528, 6.225, 8.744], [6.031, 1.628, 14.959], [8.641, 9.618, 8.23], [7.549, 8.554, 5.379], [3.098, 0.969, 12.102], [2.901, 2.536, 12.015], [0.167, 6.698, 8.764], [8.772, 8.165, 7.528], [3.753, 8.69, 9.206], [2.876, 9.959, 9.55], [9.89, 0.076, 7.952], [9.437, 3.478, 10.558], [3.594, 0.39, 10.672], [0.75, 8.021, 7.968], [9.744, 7.606, 11.674], [0.638, 10.278, 11.197], [2.434, 0.303, 8.264], [7.341, 8.69, 10.776], [8.113, 7.637, 11.744], [3.27, 4.13, 11.836], [4.57, 4.36, 12.733], [5.025, 7.752, 8.789], [9.002, 6.321, 5.56], [6.181, 1.864, 10.498], [10.246, 2.674, 8.102], [8.809, 3.485, 12.099], [6.013, 2.256, 8.935], [10.086, 3.928, 13.006], [3.163, 4.462, 7.341], [9.8, 2.172, 9.683], [1.955, 4.969, 12.404], [6.988, 10.097, 11.54], [3.552, 1.296, 6.02], [1.809, 5.321, 7.039], [1.592, 0.28, 12.429], [9.44, 5.14, 6.588], [1.423, 5.681, 8.592], [2.34, 0.419, 6.654], [0.618, 5.152, 13.288], [8.935, 7.883, 5.92], [7.305, 10.165, 7.506], [1.534, 9.368, 10.23], [10.287, 6.643, 12.897], [4.047, 4.688, 8.733], [1.264, 8.144, 6.419], [5.156, 1.198, 8.038], [0.493, 4.634, 6.318], [6.119, 8.011, 9.979], [7.484, 1.098, 11.138], [8.553, 1.114, 9.918], [9.471, 5.82, 8.066], [0.996, 1.225, 6.249], [10.416, 8.448, 5.516], [10.144, 9.201, 11.907], [2.024, 6.709, 6.172], [6.22, 2.295, 5.91], [6.49, 9.203, 6.458], [7.465, 2.416, 8.226], [5.609, 8.139, 7.313], [10.32, 7.012, 10.298], [2.268, 9.375, 6.132], [3.363, 4.408, 10.209], [5.518, 10.246, 5.723], [4.437, 5.143, 22.571], [3.194, 9.723, 15.868], [6.921, 10.392, 20.804], [8.396, 3.392, 22.19], [9.459, 7.013, 18.442], [5.597, 8.674, 18.938], [0.385, 8.583, 18.908], [1.671, 3.389, 20.805], [4.439, 8.641, 22.568], [6.918, 3.393, 20.808], [9.644, 3.401, 20.603], [4.439, 1.642, 22.568], [0.421, 6.888, 16.991], [5.806, 5.143, 21.098], [4.396, 10.394, 20.611], [6.444, 9.018, 15.129], [7.908, 3.096, 17.46], [1.671, 6.889, 20.807], [1.997, 1.637, 22.618], [9.691, 1.644, 22.557], [10.434, 1.711, 18.854], [0.558, 5.14, 21.09], [2.946, 1.456, 18.368], [7.251, 8.643, 22.619], [1.996, 5.137, 22.62], [0.7, 10.381, 17.172], [2.944, 6.811, 16.854], [5.52, 1.646, 18.968], [1.375, 1.898, 17.033], [0.561, 8.638, 21.088], [4.393, 6.894, 20.612], [5.384, 3.419, 16.979], [8.315, 8.621, 18.753], [0.208, 3.58, 16.974], [5.093, 10.371, 14.989], [1.424, 1.518, 15.143], [6.942, 8.7, 17.108], [0.561, 1.638, 21.087], [7.252, 1.641, 22.618], [3.09, 8.724, 18.555], [8.071, 0.153, 17.263], [9.62, 10.27, 18.463], [4.109, 3.364, 18.475], [1.997, 8.64, 22.618], [2.726, 3.474, 16.896], [6.92, 6.892, 20.808], [1.674, 10.39, 20.802], [1.682, 5.176, 17.23], [5.459, 10.414, 17.004], [5.863, 6.874, 17.126], [9.69, 5.144, 22.564], [9.469, 3.618, 18.516], [9.691, 8.641, 22.559], [8.397, 6.89, 22.192], [4.391, 3.398, 20.613], [9.644, 6.893, 20.603], [7.249, 5.142, 22.621], [3.142, 3.388, 22.197], [8.397, 10.391, 22.188], [5.808, 1.642, 21.097], [9.647, 10.393, 20.603], [3.144, 10.388, 22.194], [0.782, 8.653, 15.076], [6.722, 4.947, 17.118], [3.031, 5.157, 18.749], [4.307, 6.876, 18.448], [3.143, 6.888, 22.197], [5.809, 8.643, 21.096], [4.234, 10.396, 18.581], [8.305, 5.367, 18.405], [0.346, 5.212, 18.943], [1.746, 8.547, 17.042], [10.047, 7.148, 15.16], [6.888, 4.835, 15.186], [3.837, 0.318, 13.378], [6.611, 1.69, 16.998], [5.517, 5.085, 18.959], [0.778, 5.466, 14.862], [6.17, 3.765, 13.78], [1.829, 10.297, 14.506], [7.513, 4.326, 12.405], [8.53, 7.468, 16.487]]}, "structure_after_r2SCAN": {"cell_angstrom": [10.5, 10.5, 28.0], "elements": "O Si O O Si Si O O O O O Si O Si O Si O O Si O O O O Si Si O Si O Si O Si O O O Si Si O O Si O O O Si O Si O Si Si Si O O O Si Si O O O Si O O O O O O O Si O O O O O O O O O Hf Hf O O O O O O O O Hf O O O O O O O Hf O O O O O O Hf Hf O O O O Hf O Hf Hf O O O Hf Hf O O O O Hf O O O Hf O Hf O O O Hf Hf Hf O Hf O Hf O Hf Hf Hf Hf O O Hf Sc O O Sc O O Sc Sc O O", "tags": "1000001100100110001011011011110010101011100100010011000011100010000010102122111222221221122212122111122111111221111212211121222222222211112211111111111111", "positions_angstrom": [[8.474, 9.171, 9.74], [5.124, 1.172, 6.4], [5.323, 3.706, 8.738], [8.865, 1.651, 6.103], [7.66, 2.62, 6.622], [10.136, 1.412, 7.074], [8.322, 1.98, 12.336], [0.458, 1.241, 10.38], [8.237, 4.099, 6.37], [4.528, 6.225, 8.744], [6.128, 2.214, 14.75], [8.641, 9.618, 8.23], [7.549, 8.554, 5.379], [3.108, 1.138, 11.978], [2.826, 2.682, 11.88], [0.167, 6.698, 8.764], [8.772, 8.165, 7.528], [3.753, 8.69, 9.206], [2.891, 9.968, 9.545], [9.89, 0.076, 7.952], [9.532, 3.533, 10.587], [3.616, 0.468, 10.6], [0.75, 8.021, 7.968], [9.71, 7.728, 11.618], [0.675, 10.346, 11.191], [2.434, 0.303, 8.264], [7.305, 8.767, 10.781], [8.088, 7.717, 11.736], [3.201, 4.272, 11.786], [4.485, 4.552, 12.681], [5.025, 7.752, 8.789], [9.002, 6.321, 5.56], [6.208, 1.907, 10.503], [10.246, 2.674, 8.102], [8.842, 3.58, 12.104], [6.013, 2.256, 8.935], [10.036, 4.15, 13.072], [3.163, 4.462, 7.341], [9.838, 2.222, 9.696], [1.883, 5.116, 12.31], [7.001, 10.181, 11.546], [3.552, 1.296, 6.02], [1.809, 5.321, 7.039], [1.64, 0.406, 12.389], [9.44, 5.14, 6.588], [1.423, 5.681, 8.592], [2.34, 0.419, 6.654], [0.614, 5.364, 13.272], [8.935, 7.883, 5.92], [7.305, 10.165, 7.506], [1.57, 9.39, 10.269], [10.297, 6.833, 12.851], [4.047, 4.688, 8.733], [1.264, 8.144, 6.419], [5.156, 1.198, 8.038], [0.493, 4.634, 6.318], [6.101, 8.066, 9.98], [7.527, 1.181, 11.16], [8.585, 1.18, 9.934], [9.471, 5.82, 8.066], [0.996, 1.225, 6.249], [10.416, 8.448, 5.516], [10.12, 9.315, 11.864], [2.024, 6.709, 6.172], [6.22, 2.295, 5.91], [6.49, 9.203, 6.458], [7.465, 2.416, 8.226], [5.609, 8.139, 7.313], [10.284, 7.068, 10.271], [2.268, 9.375, 6.132], [3.32, 4.485, 10.167], [5.518, 10.246, 5.723], [4.616, 5.772, 22.341], [3.36, 10.364, 15.829], [7.101, 11.021, 20.573], [8.576, 4.021, 21.96], [9.63, 7.629, 18.232], [5.784, 9.294, 18.708], [0.571, 9.22, 18.664], [1.851, 4.018, 20.574], [4.618, 9.27, 22.337], [7.098, 4.022, 20.578], [9.823, 4.03, 20.373], [4.619, 2.271, 22.338], [0.597, 7.456, 16.806], [5.986, 5.772, 20.868], [4.576, 11.023, 20.38], [6.59, 9.605, 14.922], [8.078, 3.712, 17.25], [1.851, 7.518, 20.576], [2.176, 2.266, 22.388], [9.871, 2.273, 22.326], [10.625, 2.314, 18.622], [0.737, 5.768, 20.859], [3.132, 2.069, 18.153], [7.43, 9.272, 22.389], [2.175, 5.766, 22.389], [0.852, 10.988, 16.846], [3.121, 7.424, 16.654], [5.708, 2.268, 18.731], [1.572, 2.521, 16.816], [0.74, 9.267, 20.857], [4.572, 7.523, 20.382], [5.549, 4.033, 16.732], [8.503, 9.253, 18.53], [0.388, 4.174, 16.779], [5.225, 10.927, 14.832], [1.678, 2.2, 14.922], [7.128, 9.312, 16.898], [0.741, 2.267, 20.856], [7.431, 2.27, 22.388], [3.267, 9.31, 18.404], [8.264, 0.787, 17.029], [9.807, 10.901, 18.211], [4.298, 3.978, 18.253], [2.176, 9.269, 22.388], [2.915, 4.088, 16.687], [7.1, 7.521, 20.578], [1.853, 11.019, 20.571], [1.861, 5.765, 17.023], [5.674, 11.02, 16.814], [6.051, 7.492, 16.907], [9.869, 5.773, 22.334], [9.644, 4.234, 18.298], [9.871, 9.27, 22.329], [8.577, 7.519, 21.961], [4.571, 4.026, 20.383], [9.823, 7.522, 20.372], [7.429, 5.771, 22.391], [3.321, 4.017, 21.967], [8.577, 11.02, 21.958], [5.988, 2.27, 20.866], [9.826, 11.022, 20.372], [3.323, 11.017, 21.964], [1.015, 9.123, 14.905], [6.9, 5.555, 16.874], [3.225, 5.771, 18.535], [4.498, 7.485, 18.23], [3.323, 7.517, 21.967], [5.989, 9.272, 20.866], [4.394, 10.993, 18.349], [8.502, 5.989, 18.135], [0.522, 5.819, 18.734], [1.914, 9.114, 16.907], [10.252, 7.652, 14.977], [7.026, 5.416, 14.949], [3.911, 0.642, 13.267], [6.785, 2.3, 16.805], [5.712, 5.698, 18.723], [0.929, 5.858, 14.775], [6.154, 4.172, 13.736], [1.928, 10.867, 14.491], [7.497, 4.384, 12.281], [8.732, 8.098, 16.261]]}, "run_times": ["melt and quench of 2 cells with the learned potential PET-MAD, 64 runs (154 atoms): 1,883 to 4,346 s each on 4 vCPUs (AMD EPYC, Intel Xeon).", "r²SCAN relaxation, 128 runs (154 atoms): 101 to 874 s each on 16 vCPUs (AMD EPYC, Intel Xeon).", "HSE06 single point, 4 runs (154 atoms): 328 to 434 s each on 16 vCPUs (AMD EPYC)."]}